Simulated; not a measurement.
{"formula": "Y5Ir2O12", "space_group": "C2/m", "property": "surface energy and band edges", "of": {"face": "(0 0 1)", "terminations": ["YO2, with 2 O at 0.65 Å beneath it as cut", "Y, with 2 O at 0.45 Å beneath it as cut"]}, "method": {"name": "r²SCAN on a slab, with HSE06 for the band edges that are marked so", "program": "dft", "known_error": "Magnets with a gap are untested, and on ten faces of other crystals ionisation energies were on average 0.8 eV too low in r²SCAN and 0.4 eV off in HSE06, and up to 1.7 and 1.1 too low."}, "notes": ["Those differ slightly, which adds to the error of any difference between the runs, and can by itself fail a check.", "The slab was started in the crystal's magnetic order, and no other was tried at the face.", "The band edges given are the crystal's own.", "The surface stress is rough: in our test on one face of a metal, it went from 0.8 to 1.9 N/m with the mesh and the thickness.", "The moments are sizes, for each element's outermost atoms, however deep those lie. Each is within a sphere whose radius is about 0.4 of its atom's shortest bond, so a change in that bond at the face changes the value by that alone.", "The cut breaks 16.4 Y–O (2.30 to 2.40 Å) bonds per nm², for the two new faces together.", "The slab's two sides differ, so its energy and stress are their means, and any pair of numbers is in the order of the terminations.", "The slab's atoms weren't shaken in DFT, so any distortion that orders the orbitals at the face may have been missed. In our tests with a U on six faces whose ions have a choice of orbitals, shaking lowered two surface energies, by 12 and 23%.", "The slab is bare and stoichiometric. A learned potential (PET-OMat) chose its cut and starting positions, from which r²SCAN relaxed it, with its middle held. A reconstruction may have been missed.", "The values leave out spin–orbit coupling.", "The remaining notes are on the crystal's structure and ground state.", "The magnetic orders were compared without spin–orbit coupling, which is strong on Ir, and can change which is lowest.", "r²SCAN can choose the wrong magnetic order, or give one to a crystal that really has none."], "caution": "Some of these results are doubtful; see the notes after them.", "structure": {"cell": {"a": 12.3, "b": 5.955, "c": 7.185, "beta": 107.09}, "sites": [["Y", "2a", 0, 0, 0], ["Y", "4i", 0.3008, 0, 0.1388], ["Y", "4i", 0.3073, 0, 0.6694], ["Ir", "4h", 0, 0.2477, 0.5], ["O", "4i", 0.0001, 0, 0.32], ["O", "4i", 0.4999, 0, 0.6863], ["O", "8j", 0.152, 0.2492, 0.0735], ["O", "8j", 0.1656, 0.2655, 0.5844]], "relaxed_in": "r²SCAN", "starting_structure": "a calculated one from the Alexandria database", "slab": {"atoms": 114, "thickness_A": 20.6, "surface_cell": {"a": 6.83, "b": 10.85, "gamma": 98.7}}}, "values": {"mean_surface_energy_J_per_m2": 1.3, "ionisation_energy_eV": [4.51, 1.9], "electron_affinity_eV": [4.26, 1.66], "ionisation_energy_hse06_eV": [5.01, 2.41], "electron_affinity_hse06_eV": [4.05, 1.44], "work_function_eV": [4.42, 1.82], "mean_tensile_surface_stress_averaged_over_directions_N_per_m": 0.1, "outer_atoms_move_out_from_slab_middle_A": [{"O": 0.0, "Y": -0.33}, {"Y": -0.18}], "moment_within_spheres_of_topmost_atoms_μB": [{"Ir": 0.63}, {"Ir": 0.48}], "their_moment_within_spheres_in_the_crystal_μB": [{"Ir": 0.62}, {"Ir": 0.62}]}, "ground_state": {"method": "r²SCAN", "program": "dft", "energy_above_hull_meV_per_atom": 9, "magnetic_order": "antiferromagnetic"}, "notes_on_the_results": {"notes": ["The slab has no gap. That may be because its faces have states of their own or charge passes between them, but also because its d or f electrons have filled other orbitals than in the crystal, so all its values are doubtful.", "The band edges in HSE06 rest on its gap for the crystal, of 0.96 eV. For the crystal, HSE06 was started in more than one way, since it can stay in whichever state of an open shell it begins with. The run that is given began from a filling of the orbitals that a search in PBEsol+U had found, with a U on the d or f orbitals in its semilocal first stage alone. It ends 0.8 meV per atom below the state that HSE06 reaches from r²SCAN's moments alone, on the same structure, though in another build of the DFT code. Its orbitals have less symmetry than the structure, which wasn't relaxed in that state. A distortion would probably widen the gap, and an edge may lie at only some of the k-points that the structure makes equivalent. Another state of the electrons lies only 0.8 meV per atom above this one in HSE06, and has a gap of about 0.7 eV, so the result hangs on a very small difference in energy.", "HSE06 was run on a mesh that is coarse for a slab with no gap, so its band edges are less sure.", "In HSE06 the crystal and the slab may have their open shells in different states, so its band edges are less sure. Unlike the crystal's, the slab's run in HSE06 was started only from its moments.", "Another cut of this face gives 1.12 J/m².", "The remaining notes are on the crystal's structure and ground state.", "Without a U, the gap in r²SCAN of a compound with moments on an open d shell can be several times too narrow."]}, "run_times": {"this_property": ["The learned potential PET-OMat, first guess at the structure, which DFT may not use (38 atoms): 16 s on 4 vCPUs (AMD EPYC).", "The learned potential PET-OMat, screening and relaxations of candidate slabs, 4 runs: from 2.3 min (at most 96 atoms, 1 face) to 7.8 min (at most 200 atoms, 7 faces) on 16 vCPUs (AMD EPYC), summing to 20 min.", "r²SCAN relaxation in a fixed cell, 9 runs (spin-polarised, cell with vacuum): from 91 s (76 atoms, 9 k-points, 6 steps) to 17 min (76 atoms, 24 k-points, 5 steps) on 16 vCPUs (AMD EPYC), summing to 56 min.", "r²SCAN relaxation in a fixed cell, 2 runs (spin-polarised, cell with vacuum): 11 min (228 atoms, 12 k-points, 5 steps) and 17 min (114 atoms, 24 k-points, 11 steps) on 32 vCPUs (AMD EPYC).", "r²SCAN single point, 4 runs (spin-polarised, cell with vacuum): from 4.8 min (152 atoms, 20 k-points) to 36 min (228 atoms, 20 k-points) on 32 vCPUs, summing to 64 min.", "r²SCAN single point, 13 runs (spin-polarised): from 38 s (76 atoms, 4 k-points, cell with vacuum) to 13 min (76 atoms, 40 k-points, cell with vacuum) on 16 vCPUs (AMD EPYC), summing to 52 min.", "HSE06 single point with band energies (38 atoms, 18 k-points, bands at 4 k-points, spin-polarised): 1.7 min on 32 vCPUs (AMD EPYC).", "PBEsol+U single point, 5 runs (38 atoms, 8 k-points, spin-polarised): 26 to 82 s each on 4 vCPUs (AMD EPYC), summing to 4.4 min.", "PBEsol+U search for the lowest filling of the orbitals (38 atoms, 8 k-points, spin-polarised, light settings): 3.4 min on 4 vCPUs (AMD EPYC).", "HSE06 single point with band energies, 2 runs (38 atoms, 18 k-points, spin-polarised): 16 min (bands at 4 k-points) and 29 min (bands at 7 k-points) on 32 vCPUs.", "r²SCAN single point with band energies, 3 runs (spin-polarised): from 13 s (38 atoms, 18 k-points, bands at 1 k-point) to 4.8 min (114 atoms, 16 k-points, bands at 14 k-points, cell with vacuum) on 16 vCPUs (AMD EPYC), summing to 5.6 min.", "HSE06 single point, 3 runs (76 atoms, spin-polarised, cell with vacuum): from 96 min to 6.7 h (both of those: 6 k-points) on 32 vCPUs (AMD EPYC), summing to 10 h.", "Together these used 440 vCPU-hours.", "These runs were for 4 cuts of its faces together."]}}